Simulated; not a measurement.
{"formula": "Li3Mg5GeSb3", "space_group": "R3m", "property": "effective masses", "method": {"name": "r²SCAN without spin–orbit coupling or phonons, as the bare bands' conductivity masses, averaged over each edge's carriers at 300 K", "program": "The DFT code and BoltzTraP2 26.3.1", "known_error": "In our tests against HSE06 with spin–orbit coupling, r²SCAN's mean masses were 8% off for the electrons of 12 semiconductors and 13% off for the holes of nine, which were mostly too light."}, "notes": ["A carrier's mass is the harmonic mean over directions.", "The distance to the next band is the least at one k-point, among the states within 0.1 eV of the edge.", "Spin–orbit coupling on its heavy atoms can change the masses markedly.", "Spin–orbit coupling splits a degenerate valence top, and can make the holes' density-of-states mass lighter.", "Coordinates of k are in the reciprocal axes of the conventional cell.", "The remaining notes are on the crystal's structure and ground state.", "With spin–orbit coupling a gap in r²SCAN is usually too narrow, so it needn't be nearer the real one than the gap without."], "caution": "The crystal's structure or ground state is in some doubt; see the notes after the results.", "structure": {"cell": {"a": 4.631, "c": 45.685}, "sites": [["Li", "3a", 0, 0, 0], ["Li", "3a", 0, 0, 0.2479], ["Li", "3a", 0, 0, 0.4966], ["Mg", "3a", 0, 0, 0.1192], ["Mg", "3a", 0, 0, 0.373], ["Mg", "3a", 0, 0, 0.6229], ["Mg", "3a", 0, 0, 0.7439], ["Mg", "3a", 0, 0, 0.8721], ["Ge", "3a", 0, 0, 0.0598], ["Sb", "3a", 0, 0, 0.3103], ["Sb", "3a", 0, 0, 0.5595], ["Sb", "3a", 0, 0, 0.8088]], "relaxed_in": "r²SCAN", "starting_structure": "a calculated one, made by putting other elements into a structure from the Materials Project or the Crystallography Open Database and relaxing it with the learned potential PET-OMat"}, "values": {"electron_mass_mₑ": 0.3, "electron_masses_by_direction_mₑ": {"in the ab plane": 0.25, "along c": 0.52}, "electron_density_of_states_mass_mₑ": 0.7, "effective_density_of_conduction_states_at_300_K_per_cm3": 1.5e+19, "conduction_bottom_at": "zone-boundary point k = (0, 0.5, 1)", "distance_to_the_next_conduction_band_eV": 0.39, "hole_mass_mₑ": 0.62, "hole_masses_by_direction_mₑ": {"in the ab plane": 0.44, "along c": 3.4}, "hole_density_of_states_mass_mₑ": 1.4, "effective_density_of_valence_states_at_300_K_per_cm3": 4.2e+19, "valence_top_at": "Γ", "distance_to_the_next_valence_band_eV": 0.0}, "ground_state": {"method": "r²SCAN", "program": "dft", "energy_above_hull_meV_per_atom": 15, "magnetic_order": "none"}, "notes_on_the_results": {"notes": ["Two bands meet at the valence top, to within 5 meV.", "The remaining notes are on the crystal's structure and ground state.", "Without spin–orbit coupling, a narrow gap in r²SCAN of a compound of Sb, Te, Hg or Tl can be too wide as well as too narrow."]}, "run_times": {"this_property": ["r²SCAN single point with band energies, 2 runs (12 atoms, 49 k-points): 12 s (bands at 1 k-point) and 22 s (bands at 24 k-points) on 4 vCPUs (Intel Xeon).", "r²SCAN single point with band energies, 5 runs (12 atoms, 49 k-points): from 20 s to 32 s (both of those: bands at 320 k-points) on 16 vCPUs (Intel Xeon), summing to 2.2 min.", "BoltzTraP2, band interpolation and Boltzmann transport (12 atoms, 7 bands, 646 irreducible k-points): 14 s on 4 vCPUs (AMD EPYC).", "Together these used 39 vCPU-minutes."]}}